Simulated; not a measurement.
{"formula": "Sc2Se3", "space_group": "P-31c", "property": "elastic stiffness", "method": {"name": "r²SCAN, from the stresses under strains of about 1% with the atoms relaxed, at 0 K", "program": "dft", "known_error": "In our tests of r²SCAN on semiconductors and insulators without moments, the bulk modulus was typically 6% from the measured one (167 crystals), and the shear modulus 4%, mostly too high (57)."}, "notes": ["The constants are the independent ones, in Voigt's notation, with x along a and y in the plane of a and b.", "The first three moduli are a polycrystal's, as Hill's means of Reuss's and Voigt's bounds, and they give the sound speeds and the Debye temperature. The hydrostatic bulk modulus is a single crystal's, in the limit of zero pressure. The minimum conductivity is Cahill's estimate of what vibrations alone would carry in the same solid fully disordered, at high temperature, and isn't the crystal's.", "An elastically stable crystal can still have unstable vibrations.", "The remaining notes are on the crystal's structure and ground state.", "The gap in r²SCAN is typically 20 to 30% too narrow, by our tests."], "caution": "The crystal's structure or ground state is in some doubt; see the notes after the results.", "values": {"bulk_modulus_GPa": 54.3, "shear_modulus_GPa": 34.1, "young_modulus_GPa": 84.5, "poisson_ratio": 0.24, "elastically_stable": true, "elastic_constants_GPa": {"C11": 103, "C12": 30.5, "C13": 31.7, "C33": 94.7, "C44": 32.5, "C15": 0.0}, "density_g_per_cm3": 4.4, "hydrostatic_bulk_modulus_GPa": 54.3, "bulk_modulus_bounds_GPa": [54.3, 54.3], "shear_modulus_bounds_GPa": [34.0, 34.1], "universal_anisotropy_index": 0.02, "bulk_over_shear_modulus": 1.59, "young_moduli_along_x_y_z_GPa": [88.5, 88.5, 79.7], "linear_compressibilities_along_x_y_z_per_TPa": [5.9, 5.9, 6.61], "longitudinal_sound_speed_km_per_s": 4.76, "transverse_sound_speed_km_per_s": 2.78, "mean_sound_speed_km_per_s": 3.09, "debye_temperature_K": 316, "minimum_lattice_thermal_conductivity_W_per_m_K": 0.68}, "measured": ["Measured on Sc2Se3 (Sc2S3 type, orthorhombic, Fddd): density 4.55 g/cm³ (298 K)."], "structure": {"cell": {"a": 6.687, "c": 12.734}, "sites": [["Sc", "2b", 0, 0, 0], ["Sc", "2c", "1/3", "2/3", 0.25], ["Sc", "4f", "1/3", "2/3", 0.5166], ["Se", "12i", 0.0179, 0.342, 0.1204]], "relaxed_in": "r²SCAN", "starting_structure": "a calculated one from the Open Quantum Materials Database"}, "ground_state": {"method": "r²SCAN", "program": "dft", "energy_above_hull_meV_per_atom": 19, "magnetic_order": "none"}, "notes_on_the_results": {"notes": ["The remaining notes are on the crystal's structure and ground state.", "The crystal lies 19 meV per atom above another structure of this formula, one from the Materials Project in space group Fddd."]}, "run_times": {"this_property": ["r²SCAN relaxation in a fixed cell for the elastic constants, 5 runs (20 atoms, 48 k-points): from 9 s (1 step) to 55 s (4 steps) on 16 vCPUs (Intel Xeon), summing to 2.6 min."]}}